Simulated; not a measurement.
{"formula": "Na2Cr2SiSe6", "space_group": "C2/m", "property": "magnetic ground state among collinear orders", "method": {"name": "r²SCAN", "program": "dft", "known_error": "On insulators without a U in our tests, it told rightly whether a magnet has a net moment or is an antiferromagnet in 124 of 135, missed measured ordered moments by 0.4 μB on average, and gave an order to 9 of 22 that really have none. Its competing phases and elements may have used any of our builds. Put on one zero, their energies agreed within 0.13 meV per atom in nine of ten, but about one magnetic run in fifty ended in another state."}, "notes": ["The moments are spins alone, and a site's is that within a sphere whose radius is about 0.4 of its atom's shortest bond.", "A label such as Se2 counts that element's sites, in the structure's order."], "caution": "Some of these results are doubtful; see the notes after them.", "values": {"magnetic_order": "antiferromagnetic", "kind_of_order_is_decided_in_this_method": true, "net_moment_μB_per_formula_unit": 0.0, "site_moments_μB": {"Cr": [2.89, -2.89], "Se2": [0.07, -0.07]}, "list_of_orders": [{"order": "the ground state's order (spins opposed in none of the Cr–Cr pairs at 3.65 Å, all at 3.70 Å, none at 7.27 Å, 1/3 at 7.30 Å and all at 7.34 Å)", "energy_meV_per_magnetic_atom": -7.1}, {"order": "spins opposed in none of the Cr–Cr pairs at 3.65 Å, all at 3.70 Å, all at 7.27 Å, all at 7.30 Å and all at 7.34 Å", "energy_meV_per_magnetic_atom": -6.9}, {"order": "spins opposed in half of the Cr–Cr pairs at 3.65 Å, none at 3.70 Å, half at 7.27 Å, 1/3 at 7.30 Å and all at 7.34 Å", "energy_meV_per_magnetic_atom": -4.9}, {"order": "spins opposed in half of the Cr–Cr pairs at 3.65 Å, none at 3.70 Å, half at 7.27 Å, all at 7.30 Å and all at 7.34 Å", "energy_meV_per_magnetic_atom": -4.7}, {"order": "parallel spins", "energy_meV_per_magnetic_atom": 0}, {"order": "spins opposed in all of the Cr–Cr pairs at 3.65 Å, none at 3.70 Å, none at 7.27 Å, 2/3 at 7.30 Å and none at 7.34 Å", "energy_meV_per_magnetic_atom": 13.3}]}, "structure": {"cell": {"a": 6.355, "b": 10.945, "c": 7.296, "beta": 106.79}, "sites": [["Na", "4g", 0, 0.1693, 0], ["Cr", "4h", 0, 0.3332, 0.5], ["Si", "2c", 0, 0, 0.5], ["Se", "4i", 0.2537, 0, 0.3023], ["Se", "8j", 0.229, 0.1627, 0.6969]], "relaxed_in": "r²SCAN", "starting_structure": "a calculated one from the Alexandria database"}, "ground_state": {"method": "r²SCAN", "program": "dft", "energy_above_hull_meV_per_atom": 25}, "notes_on_the_results": {"notes": ["By their coarse meshes of k-points, the list's energies can be several meV off.", "Spins are opposed in 1/3 of the Cr–Cr pairs at 3.66 Å. The spins form (010) layers 1.8 to 3.7 Å apart, two up and two down.", "This is the lowest state found from 13 collinear starts. The list's distances and energies, per Cr, are from rougher runs with fewer k-points, on the structure relaxed from parallel spins. With the two compared states relaxed and with the full k-points, this state lies 8.9 meV per Cr below parallel spins. The list leaves out further states, from +0.4 up.", "Without a U, the gap in r²SCAN of a compound with moments on an open d shell can be several times too narrow."]}}